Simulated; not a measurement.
{"material": "Nb₃Ir on Cd₂SeTe(001)", "family": "metallic compounds on III–V and II–VI semiconductors", "design": {"semiconductor": "Cd2SeTe", "face": "(001)", "contact": "Nb3Ir"}, "name": "Nb₃Ir on Cd₂SeTe(001)", "semiconductor": "Cd2SeTe", "semiconductor_face": "(001)", "contact": "Nb3Ir", "contact_structure": "relaxed from COD 4124664", "contact_space_group": "Pm-3n", "spin": "none, so any magnetic order is left out", "terminating_element": null, "segregated_element": null, "method": "Periodic cells of alternating semiconductor and contact, each with two interfaces and its own orientation of the contact, which takes the strain. The learned potential PET-MAD chose each cell's endings and arrangement. Our DFT code then relaxed all but the semiconductor's middle in r²SCAN (PAW, 480 eV). A barrier joins r²SCAN's Fermi level to the bulk's HSE06 band edges through the electrostatic potential in that middle, with spin–orbit coupling in the valence edge. It and the interface energy are means of the cell's two interfaces. The interface energy is against the bulk semiconductor and the strained contact, whose strain energy is the learned potential's, at the chemical potentials given, which are in the middle of any range that is left free, and against the pure element for any added atoms. That with no reservoir has each cell at the potentials that favour it least, of those that the two crystals allow with the difference between the two mixed elements held as given. A relaxation has settled once its forces are under 0.12 eV/Å and the next step promises under 0.03 eV, or once they are under 0.35 eV/Å and two steps have gained under 0.03 eV.", "check_against_measurements": {"summary": "This method failed its comparison with measurements on such contacts. Against 47 published barriers of cleanly laid contacts on III–V crystals, nearly all pure metals and two on an antimony-covered face, it was 0.30 eV off (root mean square), and 0.19 eV too low on average. The difference between two contacts on one crystal was 0.22 eV off, which is worse than the 0.17 eV of predicting none, though the difference between two semiconductors under one metal did beat that. These compounds, the ordered alloys and interface energies are unchecked. So these values are this method's, and aren't known to be a real contact's.", "properties": {}}, "notes": ["with one cell, the barrier is that of the arrangement found, and another search could give a different one", "every interface is clean and at 0 K; the search lets the outer 3 to 4 Å of each crystal mix, which for a reactive metal can take up most or all of the contact, as that may be only 11 Å thick", "the search is short and can miss the lowest arrangement, and the barriers have no image lowering or band bending", "the k-mesh is shifted to leave out the zone's centre, so states at a band's very edge aren't sampled; a negative barrier means that the Fermi level lies in the band, and its size is rough", "VASP supplied the band edges' small steps from the k-mesh to the true extrema, and the spin–orbit shift", "the two mixed elements' chemical potentials differ as the energies of formation of CdSe and CdTe do, or as nearly as the contact allows", "Cd₂SeTe is an ordered crystal, which stands for the alloy with equal parts", "a parent compound's calculated gap is 0.2 to 0.4 eV too narrow, so this crystal's is probably narrower than the real alloy's", "the comparison with measurements above has no II–VI crystal; in a separate one, electron barriers on ZnS, ZnTe and CdTe were nearly 0.4 eV too low"], "caution": "Some of these results are doubtful; see the notes after them.", "electron_barrier_eV": -0.03, "hole_barrier_eV": 1.12, "hse06_band_gap_eV": 1.1, "interface_energy_J_per_m2": 0.8, "interface_energy_with_no_reservoir_J_per_m2": 1.3, "values_are": "means over the cells", "cells_without_a_result": 0, "barrier_standard_error_eV": 0.14, "barrier_standard_error_is": "from the 0.14 eV by which such a contact's cells usually scatter", "chemical_potentials_against_the_elements_eV": {"Cd": -0.55, "Se": -0.95, "Te": -0.55, "Nb": -0.33, "Ir": -0.98}, "cells": [{"contact_face": "(100)", "contact_strains_percent": [-2.3, -2.3], "area_angstrom2": 101.3, "formula": "Cd40Ir20Nb64Se29Te20", "electron_barrier_eV": -0.03, "hole_barrier_eV": 1.12, "interface_energy_J_per_m2": 0.8, "depth_of_the_deepest_atom_whose_bonding_differs_from_the_bulks_angstrom": 4.6, "k_mesh": [4, 4, 1], "largest_force_eV_per_angstrom": 0.097, "relaxation_settled": true, "thickest_mixed_layer_angstrom": 0.0, "contact_atoms": 84, "contact_atoms_over_3.6_angstrom_from_the_semiconductors": 52, "structure_from_the_learned_potential": {"lattice_angstrom": [[-9.0, 4.501, 0.0], [-4.5, -9.002, 0.0], [5.343, 0.949, 41.24]], "species": ["Nb", "Nb", "Nb", "Nb", "Nb", "Nb", "Ir", "Ir", "Nb", "Nb", "Ir", "Ir", "Nb", "Nb", "Nb", "Nb", "Nb", "Nb", "Nb", "Nb", "Se", "Se", "Se", "Se", "Se", "Se", "Se", "Cd", "Cd", "Cd", "Cd", "Cd", "Te", "Te", "Te", "Te", "Te", "Cd", "Cd", "Cd", "Cd", "Cd", "Se", "Se", "Se", "Se", "Se", "Cd", "Cd", "Cd", "Cd", "Cd", "Te", "Te", "Te", "Te", "Te", "Cd", "Cd", "Cd", "Cd", "Cd", "Se", "Se", "Se", "Se", "Se", "Cd", "Cd", "Cd", "Cd", "Cd", "Te", "Te", "Te", "Te", "Te", "Cd", "Cd", "Cd", "Cd", "Cd", "Se", "Se", "Se", "Se", "Se", "Cd", "Cd", "Cd", "Cd", "Cd", "Te", "Te", "Te", "Te", "Te", "Cd", "Cd", "Cd", "Cd", "Cd", "Se", "Se", "Se", "Se", "Se", "Se", "Se", "Nb", "Nb", "Nb", "Nb", "Nb", "Nb", "Nb", "Nb", "Ir", "Nb", "Nb", "Ir", "Ir", "Ir", "Nb", "Nb", "Nb", "Nb", "Nb", "Nb", "Ir", "Ir", "Ir", "Ir", "Nb", "Nb", "Nb", "Nb", "Nb", "Nb", "Nb", "Nb", "Nb", "Nb", "Nb", "Nb", "Nb", "Nb", "Nb", "Nb", "Ir", "Ir", "Ir", "Ir", "Nb", "Nb", "Nb", "Nb", "Nb", "Nb", "Nb", "Nb", "Ir", "Ir", "Ir", "Ir", "Nb", "Nb", "Nb", "Nb", "Nb", "Nb", "Nb", "Nb"], "cartesian_positions_angstrom": [[-4.534, -7.944, -18.05], [-6.788, -1.207, -18.107], [-2.295, -3.442, -18.109], [-9.044, -5.691, -18.049], [-6.798, 1.635, -16.986], [-9.018, 2.761, -16.98], [-9.0, 0.023, -17.023], [-4.585, -2.405, -17.037], [-4.564, -5.157, -16.977], [-6.793, -4.059, -16.974], [-11.283, -4.549, -16.793], [-6.814, -6.867, -16.708], [-2.299, -0.678, -16.735], [-11.269, -1.676, -16.722], [-4.576, 0.461, -16.736], [-8.984, -2.825, -16.707], [-9.073, -5.685, -15.451], [-4.527, -7.928, -15.447], [-6.79, -1.222, -15.382], [-2.263, -3.42, -15.371], [-4.147, -1.515, -14.756], [-9.411, -0.842, -14.703], [-0.798, -1.285, -14.554], [-6.055, 1.207, -14.548], [-3.791, -5.465, -14.525], [-7.516, -3.724, -14.521], [-11.156, -4.301, -14.174], [-6.814, -6.875, -13.681], [-6.71, -1.774, -12.535], [-2.331, -2.847, -12.521], [-11.265, -2.261, -12.369], [-6.789, 2.704, -12.307], [-8.758, -6.695, -11.194], [-4.772, -6.808, -11.161], [-9.075, 2.216, -10.86], [-8.965, -2.188, -10.86], [-4.524, -2.272, -10.852], [-4.441, 0.144, -9.349], [-4.576, -4.662, -9.31], [-8.973, -4.584, -9.304], [-4.531, -8.916, -9.283], [-8.984, 0.017, -9.096], [-11.248, -4.503, -7.858], [-2.32, -4.514, -7.813], [-6.771, -4.515, -7.793], [-6.669, 0.013, -7.806], [-2.258, 0.016, -7.8], [-6.75, 2.25, -6.324], [-11.251, -2.25, -6.324], [-6.75, -6.751, -6.324], [-6.75, -2.25, -6.324], [-2.25, -2.25, -6.324], [-4.5, 2.25, -4.631], [-9.0, -2.25, -4.631], [-4.5, -6.751, -4.631], [-4.5, -2.25, -4.631], [-9.0, 2.25, -4.631], [-9.0, -4.501, -2.94], [-9.0, 0.0, -2.94], [-4.5, -4.501, -2.94], [-4.5, 0.0, -2.94], [0.0, 0.0, -2.94], [-11.251, -4.501, -1.47], [-2.25, -4.501, -1.47], [-6.75, -4.501, -1.47], [-6.75, 0.0, -1.47], [-2.25, 0.0, -1.47], [-6.75, 2.25, 0.0], [-11.251, -2.25, 0.0], [-6.75, -6.751, 0.0], [-6.75, -2.25, 0.0], [-2.25, -2.25, 0.0], [-4.5, 2.25, 1.693], [-9.0, -2.25, 1.693], [-4.5, -6.751, 1.693], [-4.5, -2.25, 1.693], [-9.0, 2.25, 1.693], [-9.0, -4.501, 3.384], [-9.0, 0.0, 3.384], [-4.5, -4.501, 3.384], [-4.5, 0.0, 3.384], [0.0, 0.0, 3.384], [-11.251, -4.501, 4.854], [-2.25, -4.501, 4.854], [-6.75, -4.501, 4.854], [-6.75, 0.0, 4.854], [-2.25, 0.0, 4.854], [-6.75, 2.25, 6.324], [-11.251, -2.25, 6.324], [-6.75, -6.751, 6.324], [-6.75, -2.25, 6.324], [-2.25, -2.25, 6.324], [-4.472, 1.943, 8.159], [-8.998, -2.058, 8.006], [-4.52, -6.734, 8.013], [-4.507, -1.998, 8.056], [-8.997, 2.418, 8.046], [-8.984, -4.528, 9.104], [-1.15, 0.117, 9.568], [-8.63, 0.223, 9.682], [-4.374, -4.331, 9.536], [-3.647, 0.852, 10.915], [-6.637, -0.548, 11.501], [-3.022, -2.368, 11.616], [-9.799, -4.64, 11.682], [-10.16, -0.809, 11.756], [-4.333, -7.278, 11.74], [-6.384, -4.502, 11.769], [-8.525, 2.431, 11.813], [-1.443, -0.276, 12.521], [-3.729, -4.795, 12.501], [-8.203, -2.581, 12.57], [-5.958, 1.946, 12.62], [-8.184, 0.263, 13.673], [-1.466, -3.08, 13.698], [-5.921, -6.443, 13.828], [-8.215, -5.302, 13.855], [-3.699, 0.876, 13.858], [-5.938, -0.814, 14.064], [-3.696, -1.917, 14.071], [-5.91, -3.582, 14.091], [-10.48, -1.432, 14.172], [-8.201, 3.151, 14.177], [-10.461, -4.2, 14.16], [-3.693, -7.591, 14.186], [-1.461, -0.256, 15.211], [-3.691, -4.745, 15.203], [-8.191, -2.5, 15.204], [-5.96, 1.985, 15.212], [-2.557, -2.515, 16.524], [-4.833, -6.989, 16.582], [-7.09, -0.248, 16.523], [-9.308, -4.754, 16.576], [-5.38, -2.499, 16.629], [-7.632, -6.998, 16.444], [-9.88, -0.25, 16.527], [-12.137, -4.762, 16.7], [-6.505, -4.752, 16.518], [-4.251, -0.228, 16.567], [-11.0, -2.489, 16.696], [-8.765, 1.992, 16.533], [-3.701, -4.744, 17.862], [-1.462, -0.244, 17.851], [-8.185, -2.502, 17.847], [-5.934, 1.991, 17.844], [-5.952, -0.815, 19.189], [-8.194, -5.304, 19.155], [-1.458, -3.071, 19.159], [-3.698, -7.549, 19.237], [-5.95, -3.619, 19.208], [-3.702, 0.879, 19.154], [-10.445, -1.375, 19.222], [-8.199, 3.122, 19.183], [-3.695, -1.944, 19.193], [-5.941, -6.432, 19.156], [-8.194, 0.296, 19.158], [-10.431, -4.182, 19.239], [-3.696, -4.745, 20.549], [-1.448, -0.251, 20.491], [-8.196, -2.496, 20.558], [-5.951, 2.001, 20.5], [-2.585, -2.484, 21.808], [-4.82, -7.011, 21.81], [-7.057, -0.249, 21.805], [-9.337, -4.752, 21.815], [-5.377, -2.485, 21.928], [-7.633, -6.992, 21.695], [-9.902, -0.279, 21.788], [-12.139, -4.748, 21.822], [-6.496, -4.716, 21.772], [-4.258, -0.242, 21.826], [-11.013, -2.499, 21.935], [-8.77, 1.99, 21.7]]}, "structure_relaxed_in_r2scan": {"lattice_angstrom": [[-9.0, 4.501, 0.0], [-4.5, -9.002, 0.0], [5.339, 0.945, 41.211]], "species": ["Nb", "Nb", "Nb", "Nb", "Nb", "Nb", "Ir", "Ir", "Nb", "Nb", "Ir", "Ir", "Nb", "Nb", "Nb", "Nb", "Nb", "Nb", "Nb", "Nb", "Se", "Se", "Se", "Se", "Se", "Se", "Se", "Cd", "Cd", "Cd", "Cd", "Cd", "Te", "Te", "Te", "Te", "Te", "Cd", "Cd", "Cd", "Cd", "Cd", "Se", "Se", "Se", "Se", "Se", "Cd", "Cd", "Cd", "Cd", "Cd", "Te", "Te", "Te", "Te", "Te", "Cd", "Cd", "Cd", "Cd", "Cd", "Se", "Se", "Se", "Se", "Se", "Cd", "Cd", "Cd", "Cd", "Cd", "Te", "Te", "Te", "Te", "Te", "Cd", "Cd", "Cd", "Cd", "Cd", "Se", "Se", "Se", "Se", "Se", "Cd", "Cd", "Cd", "Cd", "Cd", "Te", "Te", "Te", "Te", "Te", "Cd", "Cd", "Cd", "Cd", "Cd", "Se", "Se", "Se", "Se", "Se", "Se", "Se", "Nb", "Nb", "Nb", "Nb", "Nb", "Nb", "Nb", "Nb", "Ir", "Nb", "Nb", "Ir", "Ir", "Ir", "Nb", "Nb", "Nb", "Nb", "Nb", "Nb", "Ir", "Ir", "Ir", "Ir", "Nb", "Nb", "Nb", "Nb", "Nb", "Nb", "Nb", "Nb", "Nb", "Nb", "Nb", "Nb", "Nb", "Nb", "Nb", "Nb", "Ir", "Ir", "Ir", "Ir", "Nb", "Nb", "Nb", "Nb", "Nb", "Nb", "Nb", "Nb", "Ir", "Ir", "Ir", "Ir", "Nb", "Nb", "Nb", "Nb", "Nb", "Nb", "Nb", "Nb"], "cartesian_positions_angstrom": [[-4.54, -7.937, -18.081], [-6.785, -1.206, -18.09], [-2.295, -3.438, -18.086], [-9.042, -5.695, -18.085], [-6.822, 1.622, -16.974], [-9.012, 2.734, -16.972], [-9.014, -0.02, -17.068], [-4.564, -2.367, -17.052], [-4.572, -5.138, -16.979], [-6.777, -4.046, -16.965], [-11.283, -4.542, -16.837], [-6.809, -6.857, -16.792], [-2.275, -0.65, -16.702], [-11.278, -1.684, -16.709], [-4.559, 0.485, -16.7], [-8.994, -2.838, -16.687], [-9.093, -5.673, -15.515], [-4.504, -7.95, -15.505], [-6.795, -1.227, -15.389], [-2.273, -3.422, -15.372], [-4.146, -1.515, -14.763], [-9.404, -0.82, -14.739], [-0.776, -1.311, -14.526], [-6.069, 1.214, -14.524], [-3.849, -5.468, -14.511], [-7.494, -3.745, -14.507], [-11.163, -4.31, -14.146], [-6.844, -6.908, -13.794], [-6.703, -1.731, -12.528], [-2.346, -2.898, -12.507], [-11.283, -2.296, -12.358], [-6.818, 2.721, -12.29], [-8.775, -6.708, -11.18], [-4.778, -6.804, -11.113], [-9.098, 2.213, -10.821], [-8.96, -2.186, -10.841], [-4.526, -2.268, -10.822], [-4.445, 0.147, -9.329], [-4.576, -4.653, -9.286], [-8.972, -4.595, -9.305], [-4.528, -8.905, -9.255], [-8.986, 0.008, -9.077], [-11.241, -4.505, -7.833], [-2.32, -4.512, -7.782], [-6.777, -4.511, -7.771], [-6.67, 0.012, -7.78], [-2.26, 0.014, -7.774], [-6.75, 2.25, -6.324], [-11.251, -2.25, -6.324], [-6.75, -6.751, -6.324], [-6.75, -2.25, -6.324], [-2.25, -2.25, -6.324], [-4.5, 2.25, -4.631], [-9.0, -2.25, -4.631], [-4.5, -6.751, -4.631], [-4.5, -2.25, -4.631], [-9.0, 2.25, -4.631], [-9.0, -4.501, -2.94], [-9.0, 0.0, -2.94], [-4.5, -4.501, -2.94], [-4.5, 0.0, -2.94], [0.0, 0.0, -2.94], [-11.251, -4.501, -1.47], [-2.25, -4.501, -1.47], [-6.75, -4.501, -1.47], [-6.75, 0.0, -1.47], [-2.25, 0.0, -1.47], [-6.75, 2.25, 0.0], [-11.251, -2.25, 0.0], [-6.75, -6.751, 0.0], [-6.75, -2.25, 0.0], [-2.25, -2.25, 0.0], [-4.5, 2.25, 1.693], [-9.0, -2.25, 1.693], [-4.5, -6.751, 1.693], [-4.5, -2.25, 1.693], [-9.0, 2.25, 1.693], [-9.0, -4.501, 3.384], [-9.0, 0.0, 3.384], [-4.5, -4.501, 3.384], [-4.5, 0.0, 3.384], [0.0, 0.0, 3.384], [-11.251, -4.501, 4.854], [-2.25, -4.501, 4.854], [-6.75, -4.501, 4.854], [-6.75, 0.0, 4.854], [-2.25, 0.0, 4.854], [-6.75, 2.25, 6.324], [-11.251, -2.25, 6.324], [-6.75, -6.751, 6.324], [-6.75, -2.25, 6.324], [-2.25, -2.25, 6.324], [-4.464, 1.96, 8.169], [-8.993, -2.031, 7.992], [-4.517, -6.769, 8.007], [-4.5, -2.049, 8.03], [-8.992, 2.416, 8.05], [-8.932, -4.499, 9.106], [-1.209, 0.09, 9.594], [-8.594, 0.228, 9.721], [-4.276, -4.379, 9.571], [-3.572, 1.042, 11.024], [-6.579, -0.544, 11.489], [-3.086, -2.294, 11.617], [-9.832, -4.615, 11.664], [-10.161, -0.791, 11.765], [-4.3, -7.271, 11.741], [-6.381, -4.459, 11.81], [-8.528, 2.429, 11.862], [-1.417, -0.262, 12.57], [-3.721, -4.77, 12.525], [-8.221, -2.554, 12.599], [-5.918, 1.965, 12.678], [-8.203, 0.264, 13.692], [-1.473, -3.074, 13.708], [-5.936, -6.464, 13.815], [-8.217, -5.299, 13.804], [-3.724, 0.908, 13.921], [-5.938, -0.833, 14.051], [-3.713, -1.897, 14.078], [-5.929, -3.605, 14.136], [-10.48, -1.404, 14.203], [-8.202, 3.166, 14.197], [-10.484, -4.179, 14.16], [-3.678, -7.588, 14.198], [-1.474, -0.255, 15.23], [-3.705, -4.73, 15.205], [-8.194, -2.498, 15.228], [-5.959, 1.992, 15.249], [-2.577, -2.496, 16.518], [-4.828, -6.992, 16.568], [-7.074, -0.251, 16.501], [-9.325, -4.741, 16.554], [-5.381, -2.492, 16.638], [-7.638, -6.992, 16.443], [-9.891, -0.24, 16.504], [-12.14, -4.762, 16.706], [-6.511, -4.746, 16.512], [-4.257, -0.22, 16.577], [-11.008, -2.482, 16.693], [-8.758, 2.005, 16.515], [-3.708, -4.736, 17.867], [-1.457, -0.248, 17.842], [-8.187, -2.495, 17.855], [-5.945, 1.992, 17.864], [-5.956, -0.811, 19.182], [-8.201, -5.302, 19.135], [-1.462, -3.063, 19.142], [-3.708, -7.549, 19.241], [-5.951, -3.616, 19.191], [-3.692, 0.884, 19.138], [-10.453, -1.38, 19.197], [-8.205, 3.127, 19.172], [-3.694, -1.932, 19.195], [-5.945, -6.433, 19.146], [-8.2, 0.301, 19.13], [-10.434, -4.178, 19.232], [-3.693, -4.746, 20.508], [-1.448, -0.252, 20.47], [-8.204, -2.489, 20.521], [-5.956, 2.005, 20.486], [-2.579, -2.502, 21.806], [-4.835, -6.993, 21.813], [-7.075, -0.248, 21.798], [-9.319, -4.746, 21.813], [-5.384, -2.489, 21.898], [-7.634, -6.988, 21.659], [-9.905, -0.275, 21.742], [-12.144, -4.757, 21.809], [-6.498, -4.717, 21.742], [-4.256, -0.235, 21.794], [-11.021, -2.502, 21.905], [-8.768, 1.993, 21.673]]}}], "notes_on_the_results": {"notes": ["in cell 1 the two interfaces together are rich in the semiconductor's anions, as the search could choose among a face's endings and add atoms; a real contact with fewer to draw on could have another barrier", "at electron barriers under 0.14 eV the Fermi level is inside r²SCAN's own conduction band, whose electrons may hold the barrier up", "the search could add or remove atoms at the chemical potentials given, as if from a reservoir, and the interface energy includes what that gained; had the two crystals been their only source, with pure elements left over or the alloy's proportions shifted, the same cells would give 1.30 J/m², or less if those elements reacted in turn", "along (001) this ordered alloy is a stack of pure planes, and the search tried only three of each face's four endings, so which parent compound's layer meets the contact, and a surplus of up to a plane, may come from that limit or from only a slight preference"]}, "run_times": ["structure search with the learned potential PET-MAD (173 atoms): 1,489 s on 16 vCPUs (AMD EPYC).", "r²SCAN relaxation in our DFT code (173 atoms): 234 s on 60 vCPUs (AMD EPYC).", "r²SCAN single point in our DFT code (173 atoms): 1,686 s on 60 vCPUs (Intel Xeon)."]}